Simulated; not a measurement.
{"formula": "NdAgAs2", "space_group": "Pnma", "property": "Bader charges", "method": {"name": "r²SCAN, with Bader's analysis of the density", "program": "our DFT code", "known_error": "In our tests on ten compounds of lanthanides with 4f in the core, our DFT code's charge on the lanthanide was 0.03 to 0.08 e higher than VASP's, and no other element's differed by more."}, "notes": ["Sites are numbered by element in the order of the structure's list, and are given only where an element's atoms differ by 0.05 e or more.", "A Bader charge is not an oxidation state: in a salt it's usually smaller, and in an alloy it also counts how the atoms share the space.", "Our own script averages the atoms' charges, and gives any maximum of the density on a bond between two like atoms of a non-metal or metalloid to those atoms.", "Electrons between the atoms, as in an electride, count as an atom's unless the density has a maximum there.", "The remaining notes are on the crystal's structure and ground state.", "Nd is calculated as trivalent, with its 4f electrons held in the core, so their moment and levels are left out. Its PAW file is pslibrary's, regenerated with an added f projector that was set by agreement with VASP."], "values": {"mean_charges_e": {"Nd": 1.65, "Ag": 0.01, "As": -0.83}, "charges_of_unlike_sites_e": {"As1": -0.59, "As2": -1.07}, "mean_basin_volumes_Å3": {"Nd": 19.7, "Ag": 18.1, "As": 24.9}}, "structure": {"cell": {"a": 21.362, "b": 4.027, "c": 4.076}, "sites": [["Nd", "4c", 0.115, 0.25, 0.2255], ["Ag", "4c", 0.2501, 0.25, 0.724], ["As", "4c", 0.0019, 0.25, 0.6982], ["As", "4c", 0.3383, 0.25, 0.2248]], "relaxed_in": "r²SCAN", "starting_structure": "a calculated one from the Materials Project"}, "ground_state": {"method": "r²SCAN", "program": "our DFT code", "energy_above_hull_meV_per_atom": 0, "magnetic_order_without_4f_moments": "none"}, "run_times": {"this_property": ["Our DFT code, r²SCAN single point with Bader charges (16 atoms, 264 k-points): 30 s on 16 vCPUs (AMD EPYC)."]}}